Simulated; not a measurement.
{"formula": "Pr4NdN5", "space_group": "I4", "property": "effective masses", "method": {"name": "r²SCAN without spin–orbit coupling or phonons, as the bare bands' conductivity masses, averaged over each edge's carriers at 300 K", "program": "Our DFT code and BoltzTraP2 26.3.1"}, "notes": ["A carrier's mass is the harmonic mean over directions.", "The distance to the next band is the least at one k-point, among the states within 0.1 eV of the edge.", "Real 4f levels, which are left out, can lie within the gap, and then take the place of a band edge.", "Coordinates of k are in the reciprocal axes of the conventional cell.", "The remaining notes are on the crystal's structure and ground state.", "Pr and Nd are calculated as trivalent, with their 4f electrons held in the core, so those moments and levels are left out. Their PAW files are pslibrary's, regenerated with an added f projector that was set by agreement with VASP."], "caution": "Some of these results are doubtful; see the notes after them.", "structure": {"cell": {"a": 8.205, "c": 5.24}, "sites": [["Pr", "8c", 0.1002, 0.2997, 0], ["Nd", "2a", 0, 0, 0.499], ["N", "2a", 0, 0, 0.0236], ["N", "8c", 0.0994, 0.2983, 0.5198]], "relaxed_in": "r²SCAN", "starting_structure": "a calculated one from the Alexandria database"}, "values": {"electron_mass_mₑ": 0.11, "electron_masses_by_direction_mₑ": {"in the ab plane": 0.074, "along c": 1.3}, "electron_density_of_states_mass_mₑ": 0.17, "effective_density_of_conduction_states_at_300_K_per_cm3": 1.7e+18, "conduction_bottom_at": "zone-boundary point k = (1, 0, 0)", "distance_to_the_next_conduction_band_eV": 1.3, "hole_mass_mₑ": 0.47, "hole_masses_by_direction_mₑ": {"in the ab plane": 0.46, "along c": 0.49}, "hole_density_of_states_mass_mₑ": 1.9, "effective_density_of_valence_states_at_300_K_per_cm3": 6.4e+19, "valence_top_at": "zone-boundary point k = (1, 0, 0)", "distance_to_the_next_valence_band_eV": 0.0}, "ground_state": {"method": "r²SCAN", "program": "our DFT code", "energy_above_hull_meV_per_atom": 0, "magnetic_order_without_4f_moments": "none"}, "notes_on_the_results": {"notes": ["Two bands meet at the valence top, to within 5 meV.", "The gap of these bands, 0.18 eV, is well under HSE06's, 0.65, so a light band's mass is probably too light.", "The remaining notes are on the crystal's structure and ground state.", "In r²SCAN, a gap as narrow as this crystal's is often half the real one, or less."], "on_the_method": {"known_error": "These bands' gap is far from HSE06's, which our tests don't cover, and a light band's mass can then be off by a factor of two or more."}}, "run_times": {"this_property": ["Our DFT code, r²SCAN single point with band energies (10 atoms, 160 k-points, bands at 50 k-points): 22 s on 4 vCPUs (Intel Xeon).", "Our DFT code, r²SCAN single point with band energies, 5 runs (10 atoms, 160 k-points): from 12 s (bands at 264 k-points) to 30 s (bands at 320 k-points) on 16 vCPUs (Intel Xeon), summing to 97 s.", "BoltzTraP2, band interpolation and Boltzmann transport (10 atoms, 6 bands, 786 irreducible k-points): 25 s on 4 vCPUs (AMD EPYC).", "Together these used 29 vCPU-minutes."]}}